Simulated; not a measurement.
{"formula": "Ag2RhIn", "space_group": "P4/mmm", "property": "optical response and colour of a metal", "method": {"name": "r²SCAN", "program": "dft", "known_error": "In our tests on 21 metals, its reflectance near 633 nm missed the measured one by 4 percentage points in the median, but by 19 to 28 in copper, TiN and AuAl₂, and in an earlier test by 38 in VN."}, "notes": ["The spectrum is that of independent particles, without local fields or spin–orbit coupling. The free electrons' damping isn't calculated, but taken as 0.1 eV. The transitions between bands are smeared by 0.1 eV, and their lifetimes, which would smooth peaks and dips, are left out.", "A reflectance is a flat surface's at normal incidence, and the colour is that of its mirror reflection in daylight. They and ε are means over polarisations. The film is free-standing and has that mean ε, and the sunlight is AM1.5G. The sphere is far smaller than the wavelength, and a value for a range is a mean over photon energy. The dip is the lowest clear local minimum from 390 to 750 nm, and its place is only rough.", "r²SCAN puts the filled d bands of Ag too high, so any transitions from them begin too low, in a true metal by some tenths of an eV.", "The lowest plasmon is taken as the first energy at which ε₁ rises through zero with an ε₂ under 2, or under 5 if that zero is sharp."], "structure": {"cell": {"a": 3.929, "c": 4.38}, "sites": [["Ag", "2e", 0, 0.5, 0.5], ["Rh", "1a", 0, 0, 0], ["In", "1c", 0.5, 0.5, 0]], "relaxed_in": "r²SCAN", "starting_structure": "a calculated one from the Alexandria database"}, "values": {"unscreened_plasma_energy_of_free_electrons_eV": 4.53, "least_unscreened_plasma_energy_over_polarisations_eV": 3.44, "polarisation_of_plasmon_and_onset": "across c", "lowest_plasmon_eV": null, "interband_onset_eV": null, "reflectance_percent": {"450 nm": 47, "550 nm": 46, "633 nm": 50, "650 nm": 52}, "permittivity_at_633_nm": {"ε1": -2.1, "ε2": 15}, "dip_in_reflectance": {"wavelength_nm": 440, "reflectance_percent": 46}, "interband_ε2": {"0.5 eV": 49, "0.75 eV": 47, "1 eV": 37, "1.25 eV": 25, "1.5 eV": 20, "2 eV": 14, "3 eV": 15, "5 eV": 6.0}, "plasmonic_quality_−ε1/ε2_at_633_nm": 0.14, "colour_CIELAB": {"L*": 75, "a*": 1, "b*": 0, "C*": 1}, "sunlight_absorbed_by_an_opaque_piece_percent": 42, "daylight_through_a_10_nm_film_percent": 31, "width_of_hyperbolic_range_eV": 0.0, "absorption_of_a_small_sphere_in_water_um2_per_um3": {"400 to 700 nm": 16, "700 to 1350 nm": 6.0}, "mean_interband_ε2_from_800_to_2500_nm": 35}, "ground_state": {"method": "r²SCAN", "program": "dft", "energy_above_hull_meV_per_atom": 108, "magnetic_order": "none"}, "notes_on_the_results": {"notes": ["The free electrons' plasma energy is 4.53 eV (5.0 across c and 3.4 along c). The plasmon is given for light polarised across c, where the crystal conducts best. That polarisation's ε₁ first rises through zero at 8.07 eV, but with an ε₂ of 2.6 that is too damped to count as a plasmon. With such a loss a zero counts only if its width is under a fifth of its energy, and this one's width is more than that energy. That polarisation has no plasmon up to 24 eV.", "Up to 8 eV, the mean ε₂ of the transitions between bands has local peaks of 49 at 0.5 eV and 18 at 3.2 eV. For light polarised across c, the ε₂ of the transitions between bands is already over 1 at 0.3 eV, the lowest energy that is looked at, so no onset is given.", "At 633 nm, by axis, ε is −3.8 + 18i across c and 1.3 + 9.4i along c. Depending on the polarisation, it reflects 56% across c and 39% along c, a contrast of 18 points by the unrounded values.", "The absorption of a small sphere of it in water has no strong, clear peak between 0.5 and 5 eV, but rises to 72 μm² per μm³ by 5 eV. The sphere's plasmon needs ε₁ near −3.5 and a small ε₂.", "From 1.90 eV to 3.30 eV, ε₁ is negative for one polarisation and positive for another, and that is the widest of several such stretches. But to count as hyperbolic it has to be larger in size than ε₂ in both, and no such range is 0.05 eV wide. Within that stretch it comes nearest at 2.00 eV, where ε is −3.7 + 17i across c and 2.1 + 8.9i along c."]}, "run_times": {"this_property": ["r²SCAN single point with independent-particle optics (4 atoms, 864 k-points, 62 bands, k·p interpolation between the k-points): 47 s on 4 vCPUs (Intel Xeon)."]}}